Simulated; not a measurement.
{"formula": "BaCaP4O12", "space_group": "P2_1/c", "property": "band gap under pressure", "method": {"name": "r²SCAN, from cells of slightly less and more volume with the shape and atoms relaxed, at 0 K", "program": "dft", "known_error": "In our tests of r²SCAN on nine mostly stiff crystals without moments, the gap's dE/d ln V was on average 1.0 eV from the measured one and its dE/dP 7 meV per GPa, though a soft crystal's error per GPa can be many times that."}, "notes": ["The remaining notes are on the crystal's structure and ground state.", "The gap in r²SCAN is typically 20 to 30% too narrow, by our tests."], "structure": {"cell": {"a": 7.257, "b": 9.246, "c": 16.773, "beta": 114.65}, "sites": [["Ba", "4e", 0.1478, 0.1081, 0.1333], ["Ca", "4e", 0.3463, 0.7372, 0.8444], ["P", "4e", 0.0867, 0.1025, 0.3233], ["P", "4e", 0.2774, 0.7486, 0.5427], ["P", "4e", 0.3052, 0.5184, 0.1723], ["P", "4e", 0.3136, 0.1595, 0.9388], ["O", "4e", 0.0183, 0.7056, 0.2502], ["O", "4e", 0.0706, 0.5105, 0.1538], ["O", "4e", 0.1397, 0.654, 0.5651], ["O", "4e", 0.1904, 0.0399, 0.8838], ["O", "4e", 0.2007, 0.1861, 0.4136], ["O", "4e", 0.2166, 0.7253, 0.9473], ["O", "4e", 0.2304, 0.4988, 0.8089], ["O", "4e", 0.3006, 0.595, 0.0862], ["O", "4e", 0.3677, 0.1338, 0.6681], ["O", "4e", 0.3886, 0.1514, 0.0364], ["O", "4e", 0.4214, 0.6062, 0.2522], ["O", "4e", 0.4987, 0.1847, 0.9109]], "relaxed_in": "r²SCAN", "starting_structure": "a calculated one from the Materials Project"}, "values": {"gap_slope_with_pressure_meV_per_GPa": 87.3, "gap_slope_with_log_volume_eV": -3.65, "least_direct_gap_slope_with_log_volume_eV": -4.08, "hydrostatic_bulk_modulus_GPa": 41.8}, "ground_state": {"method": "r²SCAN", "program": "dft", "energy_above_hull_meV_per_atom": 0, "band_gap_eV": 6.41, "magnetic_order": "none"}, "notes_on_the_results": {"notes": ["With 2% less and more volume (steps of 0.02 in ln V), and the shape and atoms relaxed, the pressure changes by +0.88 and −0.80 GPa, which is a bulk modulus of 41.8 GPa. Each 1% of volume changes a by 0.29%, b by 0.45% and c by 0.27%, and the angles too.", "The r²SCAN gap changes by +75 meV when squeezed and by −71 meV when stretched, so dE/d ln V is −3.65 eV and dE/dP is 87.3 meV per GPa.", "The least direct gap changes by +84 meV when squeezed and by −79 meV when stretched, so its dE/d ln V is −4.08 eV and its dE/dP is 97.5 meV per GPa."]}, "run_times": {"this_property": ["r²SCAN relaxation in a fixed cell, 7 runs (72 atoms, 40 k-points): from 63 s (4 steps) to 2.5 min (9 steps) on 16 vCPUs (AMD EPYC), summing to 12 min.", "r²SCAN single point with band energies, 3 runs (72 atoms, 12 k-points): from 29 s (bands at 19 k-points) to 44 s (bands at 35 k-points) on 16 vCPUs (AMD EPYC), summing to 1.9 min.", "Together these used 3.7 vCPU-hours."]}}